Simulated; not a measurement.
{"formula": "SrCaVF6", "space_group": "P-31c", "property": "effective masses", "method": {"name": "r²SCAN+U without spin–orbit coupling or phonons, as the bare bands' conductivity masses, averaged over each edge's carriers at 300 K", "program": "The DFT code and BoltzTraP2 26.3.1"}, "notes": ["A carrier's mass is the harmonic mean over directions.", "The distance to the next band is the least at one k-point, among the states within 0.1 eV of the edge.", "A density-of-states mass is that of one band with both spins which would hold as many carriers.", "The moments are held in their order, which a real crystal may have lost at 300 K. Another order, even of nearly the same energy, can halve or double a heavy mass.", "Values are capped at 50 mₑ. A heavier mass is only rough, and the interpolation's noise can make it far too light.", "These masses can depend strongly on the U, and with the same U two codes differed by a quarter in one of our tests. Real carriers in such a crystal may hop as small polarons, which are left out.", "The remaining notes are on the crystal's structure and ground state.", "In our tests on five chlorides and bromides, the gap in r²SCAN with a U was up to 1.5 eV too narrow. We have tested no fluoride, whose gap may be several eV too narrow.", "r²SCAN+U can choose the wrong magnetic order, or give one to a crystal that really has none."], "caution": "Some of these results are doubtful; see the notes after them.", "values": {"electron_mass_mₑ": 0.57, "electron_density_of_states_mass_mₑ": 0.36, "effective_density_of_conduction_states_at_300_K_per_cm3": 5.3e+18, "conduction_bottom_at": "Γ", "distance_to_the_next_conduction_band_of_its_spin_eV": 1.32, "distance_to_the_conduction_bottom_of_the_other_spin_eV": 0.22, "hole_mass_mₑ": "over 50", "hole_masses_by_direction_mₑ": {"in the ab plane": "over 50", "along c": "over 50"}, "hole_density_of_states_mass_mₑ": 40, "effective_density_of_valence_states_at_300_K_per_cm3": 6.4e+21, "valence_top_at": "M", "distance_to_the_next_valence_band_of_its_spin_eV": 0.0, "distance_to_the_valence_top_of_the_other_spin_eV": "over 3"}, "structure": {"cell": {"a": 5.668, "c": 10.229}, "sites": [["Sr", "2b", 0, 0, 0], ["Ca", "2c", "1/3", "2/3", 0.25], ["V", "2d", "2/3", "1/3", 0.25], ["F", "12i", 0.0212, 0.3603, 0.6385]], "relaxed_in": "r²SCAN+U (U = 1 eV on V)", "starting_structure": "a calculated one from the Alexandria database"}, "ground_state": {"method": "r²SCAN+U", "program": "dft", "energy_above_hull_meV_per_atom": 74, "magnetic_order": "ferromagnetic", "kind_of_order_is_decided_in_this_method": false}, "notes_on_the_results": {"notes": ["The valence band comes within 0.02 eV of its top at Γ too.", "Holes, whose edge lies at M: 350 mₑ in the ab plane and 440 along c, with a harmonic mean of 380. Their band comes within 0.02 eV of that edge at Γ, where the gap counts as direct. Their density-of-states mass, that of one band with both spins which would hold as many carriers as all their valleys do, is 40.1 mₑ. At the edge's own wavevector, the next band of its spin lies 0.02 eV lower. Among the states within 0.1 eV of the edge, that vertical distance falls to zero. The other spin's edge lies about 5.16 eV lower.", "The remaining notes are on the crystal's structure and ground state.", "The magnetic order is undecided, since the lowest states are too close to rank with confidence.", "The gap depends on the order: in r²SCAN+U and on the same k-points, another state, with opposed spins and no net moment, has a gap that is 0.11 eV wider."], "on_the_method": {"known_error": "We have no test on magnets or on bands as narrow as its holes', whose masses depend strongly on the functional and the U, and whose real carriers often hop as small polarons."}}, "run_times": {"this_property": ["r²SCAN+U single point with band energies, 6 runs (18 atoms, 196 k-points, spin-polarised): from 16 s (bands at 35 k-points) to 43 s (bands at 320 k-points) on 16 vCPUs (AMD EPYC), summing to 2.8 min.", "BoltzTraP2, band interpolation and Boltzmann transport (18 atoms, 8 bands, 138 irreducible k-points): 6 s on 4 vCPUs (Intel Xeon).", "Together these used 45 vCPU-minutes."]}}